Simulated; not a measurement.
{"formula": "Mn2Fe(CN)6", "space_group": "P-31m", "property": "magnetic ordering temperature, exchange couplings and magnons", "method": {"name": "r²SCAN fit to collinear orders' energies, with a classical Monte Carlo", "program": "The DFT code and UppASD 6.0.2", "known_error": "On insulators in our tests, it came within a quarter of the measured ordering temperature for 8 of 17, and was mostly too high."}, "notes": ["The couplings are from the energies of collinear orders, with the relaxed crystal held. 12 runs were made, in cells of up to 30 atoms. The k-meshes have 24 to 64 points.", "The magnons are from linear spin-wave theory without anisotropy.", "The Curie–Weiss temperature is much rougher than an ordering temperature, and can have the wrong sign where couplings compete.", "A coupling's neighbours are the number of such pairs that an atom of its first site has, on average.", "With the same couplings, quantum spins S would have mean-field and Curie–Weiss temperatures (S + 1)/S times as large as these classical ones.", "For Cr, Mn, Fe and Ni, r²SCAN's couplings are about 1.2 to 2.2 times too strong (judging by Alaei et al., arXiv:2504.15764). Classical spins order too low, which partly hides that in the temperature.", "The remaining notes are on the crystal's structure and ground state.", "r²SCAN can choose the wrong magnetic order, or give one to a crystal that really has none."], "caution": "Some of these results are doubtful; see the notes after them.", "values": {"neel_temperature_K": 29, "mean_field_temperature_K": 46, "curie_weiss_temperature_K": -27, "model_keeps_the_order": true, "magnon_bandwidth_meV": 5.1, "fastest_magnon_speed_km_per_s": 1.6, "mean_spins_with_what_they_induce_μB": {"Mn": 5.0}, "chief_couplings": [{"pair": "Mn–Mn", "distance_Å": 3.45, "neighbours": 3, "spins": "opposed", "J_meV": -3.35}, {"pair": "Mn–Mn", "distance_Å": 5.98, "neighbours": 6, "spins": "parallel", "J_meV": 0.2}, {"pair": "Mn–Mn", "distance_Å": 6.91, "neighbours": 3, "spins": "opposed", "J_meV": 0.18}, {"pair": "Mn–Mn", "distance_Å": 7.3, "neighbours": 6, "spins": "parallel", "J_meV": 0.22}]}, "structure": {"cell": {"a": 5.982, "c": 6.433}, "sites": [["Mn", "2c", "1/3", "2/3", 0], ["Fe", "1b", 0, 0, 0.5], ["C", "6k", 0.2445, 0, 0.3215], ["N", "6k", 0.3826, 0, 0.1916]], "relaxed_in": "r²SCAN", "starting_structure": "a calculated one from the Open Quantum Materials Database"}, "ground_state": {"method": "r²SCAN", "program": "dft", "energy_above_hull_meV_per_atom": 191, "magnetic_order": "antiferromagnetic"}, "notes_on_the_results": {"notes": ["They are fitted to E = −Σ J e·e over pairs of unit vectors, so a positive J favours parallel spins. There are 5 couplings, out to 7.3 Å, which take in those of longer bonds. Of the couplings, 1 is too small to tell from none, and taken as none. The fit misses the energies by 0.28 meV per spin, where those energies span 11 meV per spin. So large a misfit could hide weak couplings that matter, so the results are rough.", "All of one atom's couplings add up to: Mn +12.0 meV. In such a sum each counts as positive where it favours this order. In the model, parallel spins lie 9.5 meV per spin above this order, with the structure held.", "In the model this order is stable against every small turn, so no spiral, canting or other order lies lower.", "The remaining notes are on the crystal's structure and ground state.", "Without a U, the gap in r²SCAN of a compound with moments on an open d shell can be several times too narrow."]}, "run_times": {"this_property": ["r²SCAN single point, 5 runs (spin-polarised): from 8 s (15 atoms, 4×4×4 k-mesh) to 17 s (30 atoms, 32 k-points) on 4 vCPUs (AMD EPYC), summing to 64 s.", "r²SCAN single point, 7 runs (30 atoms, 24 k-points, spin-polarised): 7 to 13 s each on 16 vCPUs (AMD EPYC), summing to 61 s.", "UppASD, classical Heisenberg Monte Carlo temperature scan with the model's ground state and spin waves (4 spins and 36 couplings per cell, supercells of some thousands of spins): 36 s on 16 vCPUs (AMD EPYC).", "Together these used 30 vCPU-minutes."]}}